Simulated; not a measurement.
{"formula": "Zn3P2S8", "space_group": "P-4n2", "property": "point defect", "of": {"defect": "S vacancy", "site": ["S", "8i", 0.0312, 0.237, 0.3749]}, "method": {"name": "HSE06 supercell at one k-point, with the atoms held where r²SCAN left them after a search in PBEsol, and corrected for its size", "program": "VASP 6.6.1, with our DFT code for the band gap and the permittivities, and pydefect 0.10.1 for the correction", "known_error": "Seven anion vacancies' levels were 0.5 eV from measured ones on average."}, "notes": ["The remaining notes are on the crystal's structure and ground state.", "The gap in r²SCAN is typically 20 to 30% too narrow, by our tests."], "caution": "Some of these results are doubtful; see the notes after them.", "values": {"host_band_gap_eV": 3.46, "stable_charges": [2, 1, 0], "further_charges_may_be_stable": true, "transition_levels": [{"charges": "+2/+1", "above_valence_band_eV": 0.4, "below_conduction_band_eV": 3.06}, {"charges": "+1/0", "above_valence_band_eV": 0.63, "below_conduction_band_eV": 2.82}]}, "structure": {"cell": {"a": 7.833, "c": 9.096}, "sites": [["Zn", "2a", 0, 0, 0], ["Zn", "4h", 0, 0.5, 0.0154], ["P", "4f", 0.2423, 0.2577, 0.25], ["S", "8i", 0.0235, 0.7485, 0.8622], ["S", "8i", 0.0312, 0.237, 0.3749]], "relaxed_in": "r²SCAN", "starting_structure": "a measured one from the Crystallography Open Database"}, "ground_state": {"method": "r²SCAN", "program": "our DFT code", "energy_above_hull_meV_per_atom": 0, "magnetic_order": "none"}, "notes_on_the_results": {"notes": ["Charges from +2 to 0 were calculated, in a supercell of 52 atoms whose images lie 11.1 Å apart. There, at one mean-value k-point, away from Γ, VASP relaxed eight defect structures with PBEsol, and then, with r²SCAN, the best at each charge that the defect held. A relaxation stops, often at its first step in the second functional, once it is predicted to gain under 4 meV more in the first or 8 meV in the second, and that gain is counted. One that runs out of steps may have up to 50 meV left. The size correction (after Kumagai and Oba) uses a static permittivity of 8.0 to 9.2 by axis. Of two sites it is on the one that is lowest at a charge of +2, by 0.14 eV in PBEsol. Its other charges were started only there, and on another site its levels may differ.", "VASP then ran HSE06 on three of the defect's structures and on the perfect cell, with the atoms held. Those are the states that were stable in r²SCAN or might become so, and the hybrid hasn't tested any other charge. The valence-band top is the perfect cell's highest level, moved by r²SCAN's step from its k-point to the true top, and the gap of 3.5 eV is HSE06's by our DFT code.", "As the Fermi level rises through the gap, the defect's charge seems to go from +2 to +1, then 0. (+2/+1) lies 0.40 eV above the valence-band top and 3.06 eV below the conduction-band bottom. (+1/0) lies 0.63 eV above the valence-band top and 2.82 eV below the conduction-band bottom. No negative state was found to be stable in the gap.", "Counting from the valence-band top, the study from r²SCAN's energies, in the same gap, has (+2/+1) at 0.38 eV; (+1/0) at 0.69 eV.", "At a charge of +2, its nearest P (at first 2.01 Å away) moves about 0.55 Å outwards, and its nearest Zn (at first 2.30 Å away) moves about 0.75 Å outwards. At a charge of +1, with one unpaired electron and 78% of the atoms' spin on one P and two S, its nearest P (at first 2.01 Å away) moves about 0.15 Å outwards, and its nearest Zn (at first 2.30 Å away) moves about 0.75 Å outwards. At a charge of 0, its nearest P (at first 2.01 Å away) moves about 0.25 Å inwards, and its nearest Zn (at first 2.30 Å away) moves about 0.6 Å outwards.", "No run was made at a negative charge, since the search stops where PBEsol shows no level of the defect's own for more electrons, so such a state isn't ruled out.", "The study in r²SCAN has these doubts, which the hybrid hasn't tested. With the Fermi level at the conduction-band bottom, Zn on S's site and a distant vacancy of Zn together cost 2.2 eV less, so there this vacancy may turn into such a pair. A separate search, for the crystal's doping limits, found this defect lower, with a formation energy at the valence-band top of 4.08 eV at a charge of −1 and 6.99 eV at −2, though perhaps on another site. So a stable charge or a level may be missing or wrong here.", "The charge +1 is stable by only 0.11 eV, which is within this method's error, so it may not be stable at all. HSE06 often makes so wide a gap too narrow, by a few tenths of an eV or, in the widest, by over 2 eV, so levels may lie further from one edge or both than is given, and one just inside the true gap may be missed."]}, "run_times": {"this_property": ["Our DFT code, r²SCAN single point (26 atoms, 3×3×3 k-mesh): 17 s on 4 vCPUs (AMD EPYC).", "Our DFT code, HSE06 single point with band energies (26 atoms, 3×3×3 k-mesh, bands at 1 k-point): 2.6 min on 16 vCPUs (AMD EPYC).", "Our DFT code, r²SCAN single point with band energies (26 atoms, 32 k-points, bands at 4 k-points): 17 s on 4 vCPUs (AMD EPYC).", "Our DFT code, r²SCAN DFPT Γ-point phonons, permittivity and Born charges with their ground state (26 atoms, 36 k-points, further k-points of its own for the field's response): 1.7 min on 16 vCPUs (AMD EPYC).", "pydefect, finite-size charge corrections, 9 runs: 2 to 3 s each on 4 vCPUs, summing to 20 s.", "Its runs, timed or not, include those on the perfect crystal, and the semilocal search for the defect's structures."]}}